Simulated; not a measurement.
{"formula": "Ag8Si", "space_group": "I4/mmm", "property": "Bader charges", "method": {"name": "r²SCAN, with Bader's analysis of the density", "program": "our DFT code", "known_error": "In our tests on over 100 crystals, our DFT code's and VASP's mean charges of an element differed by 0.01 e in the median, and by about 0.3 e at most, in perchlorates, where our DFT code's match a calculation with all the electrons."}, "notes": ["A Bader charge is not an oxidation state: in a salt it's usually smaller, and in an alloy it also counts how the atoms share the space.", "Our own script averages the atoms' charges, and gives any maximum of the density on a bond between two like atoms of a non-metal or metalloid to those atoms.", "Electrons between the atoms, as in an electride, count as an atom's unless the density has a maximum there."], "structure": {"cell": {"a": 8.648, "c": 4.088}, "sites": [["Ag", "8h", 0.336, 0.336, 0], ["Ag", "8i", 0.331, 0, 0], ["Si", "2a", 0, 0, 0]], "relaxed_in": "r²SCAN", "starting_structure": "a calculated one from the Alexandria database"}, "values": {"mean_charges_e": {"Ag": 0.0, "Si": 0.03}, "mean_basin_volumes_Å3": {"Ag": 17.0, "Si": 16.9}}, "ground_state": {"method": "r²SCAN", "program": "our DFT code", "energy_above_hull_meV_per_atom": 99, "magnetic_order": "none"}, "run_times": {"this_property": ["Our DFT code, r²SCAN single point with Bader charges (9 atoms, 648 k-points): 31 s on 4 vCPUs (Intel Xeon)."]}}